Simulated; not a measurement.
{"material": "amorphous Sb₂₇As₁₈Se₅₅", "nominal_atomic_percent": {"As": 18.0, "Sb": 27.0, "Se": 55.0}, "how_its_cells_were_made": "A learned potential (a NEP) cooled 6 melts of about 100 atoms (starting temperature 1200 K) at 0.7 K/ps, under 0.3 GPa, and another, PET-MAD, annealed them. VASP, in r²SCAN+rVV10 without spin, then relaxed each glass's atoms and volume at 0 K. The melts were cooled under a load, which was chosen to bring six trial glasses near their measured densities. So fast a quench leaves more disorder than a real glass has, and the composition may really crystallise or unmix.", "cells": 6, "density": {"method": "The volume that VASP's r²SCAN+rVV10 gave after the learned potential's quench.", "known_error": "It was about 4% under the measured density in 32 chalcogenide glasses and films.", "g_per_cm3": 5.04}, "thermal_conductivity": {"method": "Calculated by the harmonic theory of Allen and Feldman, in r²SCAN+rVV10 without spin, by our plane-wave PAW DFT code. That relaxed each cell's atoms again at its volume, to 0.003 eV/Å, and found its force constants by perturbation theory, at 300 eV and Γ. They were interpolated to 4×4×4 wavevectors, with the long-ranged forces of the Born charges. Those forces are left out in cells 1 and 5, where the filled and empty levels at that k-point, which may be a defect's, lie within 0.5 eV, and the levels there are smeared by 0.05 eV. A mode's diffusivity sums its couplings to the others by the heat flux, and we gave that sum's delta function a Gaussian's standard deviation of 0.34 to 0.36 meV, which is four spacings of the lower half of the modes. The modes have Bose–Einstein statistics, and the structure is frozen at every temperature. Anharmonicity, the long free paths of sound waves, any electrons' heat and a film's interfaces are left out.", "known_error": "It usually reads low, and it failed its check on changes. For about 35 chalcogenide glasses and films at room temperature, it gave a median of about 0.75 of the measured value, and 0.6 to 1.15 for eight in ten. Most bulk selenides read about 0.7, as did Ge₂Sb₂Te₅, the best-measured film, while one laboratory's films and two Te-rich glasses mostly read high. It followed the changes among bulk Ge–Ga–Se glasses, but among like tellurides it did worse than assuming none. Other temperatures are unchecked, and many such glasses soften or crystallise below 600 K.", "numerical_tests": "In tests on about ten chalcogenide cells, another k-point moved the value at 300 K by up to 4%, and the recommended 500 eV by about 1% at most. Leaving out the Born charges' forces lowered it by 2 to 6%. VASP's force constants, with our own sum, gave 7% more in one cell. Twice the atoms moved GeSe₂'s by −1 ± 3%.", "cautions": ["Some of these results are doubtful; see the notes after them."], "at_300_k_w_per_m_k": 0.161, "its_standard_error_over_the_cells": 0.004, "by_cell_at_300_k_w_per_m_k": {"1": 0.171, "2": 0.171, "3": 0.146, "4": 0.149, "5": 0.163, "6": 0.168}, "thermal_diffusivity_at_300_k_mm2_per_s": 0.12, "by_temperature_w_per_m_k": {"100 K": 0.146, "150 K": 0.155, "200 K": 0.158, "250 K": 0.16, "300 K": 0.161, "400 K": 0.162, "500 K": 0.163, "600 K": 0.163}, "notes_on_the_results": {"cautions": ["In cells 1, 4 and 6, some interpolated modes away from Γ are imaginary, and are left out."]}}, "minimum_thermal_conductivity": {"method": "Cahill and Pohl's formula, for comparison, with the speeds of sound from Voigt's averages of VASP's r²SCAN+rVV10 elastic constants. For those a learned potential proposed how the ions follow a strain.", "known_error": "It reads high. For about 35 chalcogenides, the value at 300 K was a median 1.3 times the measured one, and 1.1 to 2.1 for eight in ten. Such cells' Young's moduli average about 14% under the measured ones, so the speeds are probably a little low.", "longitudinal_and_transverse_speeds_km_per_s": [2.29, 1.23], "at_300_k_w_per_m_k": 0.27, "at_high_temperature_w_per_m_k": 0.28}, "thermodynamics": {"method": "Our harmonic sums over the same r²SCAN+rVV10 modes of our DFT code, at constant volume.", "known_error": "They weren't checked against measurements. They leave out anharmonicity, expansion, the glass transition and the configurational entropy.", "heat_capacity_j_per_g_k": {"100 K": 0.207, "150 K": 0.24, "200 K": 0.255, "250 K": 0.263, "300 K": 0.267, "400 K": 0.272, "500 K": 0.274, "600 K": 0.275}, "vibrational_entropy_at_300_k_j_per_k_and_mole_of_atoms": 43.9, "zero_point_energy_mev_per_atom": 23.2}, "vibrations": {"method": "Our sums over the same harmonic r²SCAN+rVV10 modes and Allen–Feldman diffusivities of our DFT code, with the cells pooled. A participation ratio is 1 where all atoms share a mode's energy equally.", "known_error": "They weren't checked against measurements. In four cells of various glasses, VASP's wavenumbers agreed within about 5 cm⁻¹ (root mean square). So small a cell describes the lowest band poorly, and overstates a localised mode's participation ratio.", "columns": ["per cent of the modes", "their mean diffusivity in mm²/s", "per cent of the conductivity at 300 K", "their mean participation ratio at Γ", "per cent of the infrared intensity at Γ, by the Born charges of cells 2, 3, 4 and 6"], "by_wavenumber_per_cm": {"0 to 20": [2.8, 0.491, 12.0, 0.4, 0.7], "20 to 40": [9.5, 0.286, 23.6, 0.49, 2.5], "40 to 60": [12.1, 0.199, 20.8, 0.49, 4.1], "60 to 80": [12.1, 0.146, 15.2, 0.46, 6.1], "80 to 100": [10.7, 0.109, 10.0, 0.4, 7.1], "100 to 120": [8.0, 0.071, 4.8, 0.31, 7.9], "120 to 140": [4.8, 0.043, 1.7, 0.17, 9.7], "140 to 160": [3.2, 0.035, 0.9, 0.1, 8.5], "160 to 180": [5.3, 0.048, 2.1, 0.16, 16.1], "180 to 200": [8.2, 0.055, 3.6, 0.23, 17.6], "200 to 220": [9.6, 0.044, 3.3, 0.21, 9.0], "220 to 240": [7.3, 0.025, 1.5, 0.14, 6.4], "240 to 260": [4.7, 0.01, 0.4, 0.07, 3.5], "260 to 280": [1.6, 0.003, 0.0, 0.05, 0.8], "280 to 300": [0.1, 0.001, 0.0, 0.03, 0.3]}}, "dielectric_response": {"method": "Perturbation theory in r²SCAN+rVV10 by our DFT code, on one shifted k-point, with the ions' part from the harmonic modes at Γ. One soft mode can dominate that part in a cell, so these are medians over cells 2, 3, 4 and 6.", "known_error": "These weren't checked against measurements, and defect levels in a quenched cell's gap can inflate them. In 99 chalcogenide cells the electronic constant was a median 6% above that of a method in VASP, and the static one 9%. In cells 3, 4 and 6, the program warned that the k-points may be too few for this response.", "electronic_dielectric_constant": 10.6, "static_dielectric_constant": 27.0, "mean_born_charges_e": {"As": 1.13, "Sb": 3.02, "Se": -1.88}}, "run_times": ["r²SCAN+rVV10 relaxation, perturbation theory and Allen–Feldman sums in our DFT code, 2 runs (98 atoms): 922 to 1,042 s each on 16 vCPUs (AMD EPYC).", "r²SCAN+rVV10 relaxation, perturbation theory with a field and Allen–Feldman sums in our DFT code, 4 runs (98 to 102 atoms): 1,079 to 1,232 s each on 16 vCPUs (AMD EPYC)."]}